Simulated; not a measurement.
{"formula": "Ba2AuAl4Si3", "space_group": "P-4m2", "property": "orbital make-up of the electronic states", "method": {"name": "r²SCAN, with Löwdin's projections of the states", "program": "our DFT code", "known_error": "In our tests on 61 crystals, our DFT code and VASP agreed within 0.05 eV on a centre and 1 point on a share nine times in ten, but another choice of orbitals often changes a share by 10 to 60% of itself, and typically moves a centre by 0.1 eV, or by 0.3 for an early metal's d and 0.7 for a metal's p."}, "notes": ["Our DFT code projects the states on free atoms' orbitals, made orthogonal by Löwdin's method, and our own script averages over energy, so counts and shares are approximate.", "A shell's centre is the mean energy of the middle 80% of its filled states, over all its element's atoms, and its marks are the means around their 10% and 90% points. Its count includes its share of the bonds, so a formally empty shell has one too.", "Energies are from the Fermi level, and states are counted down to −12 eV, or −17 for Ba 5p, Al 3p and Si 3p. A shell may have gaps between its marks, so its centre is a mean and needn't be a level. Weight in a distant band can pull a mark far out, and the centre too.", "Densities of states are of both spins, and are converged to about 5%, except beside narrow peaks and in dips. Those at the Fermi level are averaged over about 0.1 eV, so beside a steep edge they take in its tail.", "The rest of the states lies in shells that aren't named, such as most elements' outer s, or in no orbital, as between the atoms. Most metals' empty p shells aren't projected on, so their neighbours' counts and shares take in part of that weight.", "The empty d shell of Ba is projected on for the shares, and not for the counts.", "The d shell of Ba is wide enough to take in part of the neighbours' states, so its weight at the Fermi level can be too high.", "These states are calculated without spin–orbit coupling, which would split Au 5d and Ba 5p."], "structure": {"cell": {"a": 4.579, "c": 10.486}, "sites": [["Ba", "2g", 0, 0.5, 0.2471], ["Au", "1a", 0, 0, 0], ["Al", "1c", 0.5, 0.5, 0.5], ["Al", "1d", 0, 0, 0.5], ["Al", "2g", 0, 0.5, 0.881], ["Si", "1b", 0.5, 0.5, 0], ["Si", "2g", 0, 0.5, 0.6226]], "relaxed_in": "r²SCAN", "starting_structure": "a calculated one from the Alexandria database"}, "values": {"filled_shells": {"Ba 5p": {"electrons_per_atom": 5.9, "centre_eV": -13.83, "lower_mark_eV": -14.0, "upper_mark_eV": -12.3}, "Au 5d": {"electrons_per_atom": 9.6, "centre_eV": -5.34, "lower_mark_eV": -6.3, "upper_mark_eV": -3.9}, "Al 3p": {"electrons_per_atom": 2.2, "centre_eV": -4.11, "lower_mark_eV": -10.0, "upper_mark_eV": -0.7}, "Si 3p": {"electrons_per_atom": 3.2, "centre_eV": -3.47, "lower_mark_eV": -6.8, "upper_mark_eV": -1.4}}, "states_at_the_fermi_level_per_eV_per_atom": 0.27, "mean_states_per_eV_per_atom_in_ranges_from_the_fermi_level": {"−1.5 to 0 eV": 0.3, "−0.3 to 0 eV": 0.27, "0 to 0.3 eV": 0.28, "0 to 1.5 eV": 0.46}, "shares_at_the_fermi_level_percent": {"Al 3p": 34, "Ba 5d": 23, "Si 3p": 14, "Au 5d": 2, "the rest": 27}, "states_at_the_fermi_level_per_eV_per_atom_of_its_element": {"Ba 5d": 0.32, "Au 5d": 0.06, "Al 3p": 0.23, "Si 3p": 0.13}}, "ground_state": {"method": "r²SCAN", "program": "our DFT code", "energy_above_hull_meV_per_atom": 90, "magnetic_order": "none"}, "notes_on_the_results": {"notes": ["Within 1.5 eV of the Fermi level the density of states, per eV and atom and averaged over about 0.1 eV, is highest (0.60) at +1.25 eV. Within 1.5 eV of the Fermi level it is lowest (0.19) at −1.45 eV."]}, "run_times": {"this_property": ["Our DFT code, r²SCAN single point with density of states, 2 runs (10 atoms, 256 k-points, 1,372-point k-mesh for the density of states): 20 to 21 s each on 16 vCPUs (AMD EPYC).", "Of these, the runs added for the analysis of the shells (methods run: r²SCAN) used 5.3 vCPU-minutes.", "Of these, the runs added for the analysis of the Fermi level (methods run: r²SCAN) used 5.6 vCPU-minutes.", "A calculation may also rest on runs that weren't added for it."]}}